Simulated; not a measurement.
{"formula": "AgCuZrTe3", "space_group": "C2/m", "property": "Seebeck coefficient against doping and temperature", "of": {"carriers": "holes"}, "method": {"name": "Boltzmann equation at a constant relaxation time, on HSE06's bands with spin–orbit coupling, as our own script fitted them to its levels and r²SCAN's", "program": "The DFT code and BoltzTraP2 26.3.1", "known_error": "In our tests on 16 doped crystals with gaps under 1 eV in r²SCAN, it missed 66 measured coefficients by 20 μV/K in the median, and nine in ten by under 70. Our checks add no k-points between the lines that a note describes, so a value can occasionally be off by several times what they show, above all where many bands cross near an edge, as in a supercell."}, "notes": ["The undoped values hang on the gap, and the coefficient above all on the assumption that electrons and holes have the same relaxation time. At 300 K they hold only for a perfect crystal, since a real one's defects can outnumber so few carriers.", "Each mass is that of one parabolic band with as many holes and the same conductivity or Seebeck coefficient. Those are of the holes alone, and count the undoped crystal's own among them.", "The values without an axis are for grains of all orientations side by side. In so low a symmetry the axes are the conductivity's principal ones, which are found anew at each doping and temperature.", "While one sign of carrier conducts, the coefficient depends on how the relaxation time changes with energy, and not on its length. The second set of values has scattering in proportion to the density of states, which in doped crystals missed measurements by more, nearly always falling short, and sometimes had the wrong sign.", "Doping only moves the Fermi level in the static crystal's bands, which is crude at 10²¹ per cm³. Phonon drag and polarons are left out, and whether the crystal can be so doped or so heated isn't calculated.", "The remaining notes are on the crystal's structure and ground state.", "r²SCAN+rVV10 puts Cu's and Ag's filled d levels too high, so such a compound's gap is typically 0.6 to 1.1 eV too narrow, and can close.", "With spin–orbit coupling a gap in r²SCAN+rVV10 is usually too narrow, so it needn't be nearer the real one than the gap without."], "values": {"net_doping_per_cm3": [1e+18, 1e+19, 1e+20, 1e+21], "seebeck_coefficient_microvolt_per_K": {"300 K": [398, 210, 78, 31], "600 K": [424, 312, 149, 57], "900 K": [114, 302, 204, 83]}, "seebeck_coefficient_with_scattering_by_density_of_states_microvolt_per_K": {"300 K": [341, 154, 25, 18], "600 K": [407, 236, 72, 21], "900 K": [252, 266, 117, 26]}, "seebeck_coefficient_by_axis_microvolt_per_K": {"best conducting": {"300 K": [400, 211, 75, 23], "600 K": [406, 307, 140, 50], "900 K": [59, 277, 192, 80]}, "second": {"300 K": [390, 202, 80, 44], "600 K": [477, 316, 161, 69], "900 K": [148, 361, 220, 87]}, "third": {"300 K": [402, 214, 86, 36], "600 K": [440, 328, 168, 63], "900 K": [343, 334, 229, 85]}}, "conductivity_over_relaxation_time_1e18_per_ohm_m_s": {"300 K": [0.069, 0.68, 5.5, 35], "600 K": [0.069, 0.58, 5.0, 34], "900 K": [0.33, 0.6, 4.6, 33]}, "conductivity_over_relaxation_time_by_axis_1e18_per_ohm_m_s": {"best conducting": {"300 K": [0.14, 1.3, 11, 54], "600 K": [0.14, 1.1, 9.8, 53], "900 K": [0.69, 1.2, 8.5, 52]}, "second": {"300 K": [0.04, 0.38, 2.9, 26], "600 K": [0.037, 0.32, 2.8, 25], "900 K": [0.17, 0.33, 2.7, 23]}, "third": {"300 K": [0.03, 0.29, 2.6, 24], "600 K": [0.032, 0.27, 2.5, 24], "900 K": [0.14, 0.31, 2.5, 22]}}, "undoped_seebeck_coefficient_microvolt_per_K": {"300 K": 299, "600 K": 107, "900 K": 66}, "undoped_seebeck_coefficient_with_scattering_by_density_of_states_microvolt_per_K": {"300 K": 835, "600 K": 387, "900 K": 236}, "undoped_seebeck_coefficient_by_axis_microvolt_per_K": {"best conducting": {"300 K": 213, "600 K": 46, "900 K": 8}, "second": {"300 K": 344, "600 K": 114, "900 K": 98}, "third": {"300 K": 686, "600 K": 433, "900 K": 325}}, "undoped_conductivity_over_relaxation_time_1e18_per_ohm_m_s": {"300 K": 6.7e-05, "600 K": 0.033, "900 K": 0.32}, "undoped_conductivity_over_relaxation_time_by_axis_1e18_per_ohm_m_s": {"best conducting": {"300 K": 0.00014, "600 K": 0.07, "900 K": 0.68}, "second": {"300 K": 3.2e-05, "600 K": 0.016, "900 K": 0.16}, "third": {"300 K": 2.7e-05, "600 K": 0.013, "900 K": 0.13}}, "undoped_carriers_of_each_sign_per_cm3": {"300 K": 650000000000000.0, "600 K": 3.5e+17, "900 K": 3.9e+18}, "fermi_level_below_the_valence_band_top_eV": {"300 K": [-0.05, 0.01, 0.14, 0.42], "600 K": [-0.17, -0.05, 0.11, 0.41], "900 K": [-0.2, -0.13, 0.07, 0.39]}, "conductivity_mass_in_electron_masses": {"300 K": [0.41, 0.42, 0.51, 0.82], "600 K": [0.48, 0.49, 0.56, 0.83], "900 K": [0.56, 0.57, 0.62, 0.87]}, "seebeck_mass_in_electron_masses": {"300 K": [0.48, 0.48, 0.58, 1.0], "600 K": [0.56, 0.56, 0.65, 0.97], "900 K": [0.66, 0.66, 0.72, 0.96]}, "highest_power_factor_over_relaxation_time_1e10_W_per_m_K2_s": {"300 K": null, "600 K": 12, "900 K": 24}, "doping_at_that_power_factor_per_cm3": {"300 K": null, "600 K": 4e+20, "900 K": 5e+20}, "seebeck_coefficient_at_that_power_factor_microvolt_per_K": {"300 K": null, "600 K": 92, "900 K": 114}, "with_a_coefficient_of_at_least_100_microvolt_per_K": {"highest_power_factor_over_relaxation_time_1e10_W_per_m_K2_s": {"300 K": 3.4, "600 K": 12}, "doping_at_that_power_factor_per_cm3": {"300 K": 3e+19, "600 K": 3e+20}, "seebeck_coefficient_at_that_power_factor_microvolt_per_K": {"300 K": 126, "600 K": 100}}, "gap_of_these_bands_eV": 0.54}, "structure": {"cell": {"a": 20.537, "b": 4.095, "c": 7.612, "beta": 95.57}, "sites": [["Ag", "4i", 0.2038, 0, 0.4486], ["Cu", "4i", 0.4562, 0, 0.8586], ["Zr", "4i", 0.1453, 0, 0.0577], ["Te", "4i", 0.0716, 0, 0.3452], ["Te", "4i", 0.2542, 0, 0.7998], ["Te", "4i", 0.4149, 0, 0.1685]], "relaxed_in": "r²SCAN+rVV10", "starting_structure": "a calculated one, made by putting other elements into a structure from the Materials Project or the Crystallography Open Database and relaxing it with the learned potential PET-OMat"}, "ground_state": {"method": "r²SCAN+rVV10", "program": "dft", "energy_above_hull_meV_per_atom": 0, "magnetic_order": "none"}, "notes_on_the_results": {"notes": ["The bands are r²SCAN's, corrected by a fit to HSE06's own levels at 36 k-points. Near the edges the fit misses a point that is left out of it by about 6 meV, on average.", "The bands have a gap of 0.54 eV, against a gap of 0.27 eV in r²SCAN with spin–orbit coupling. HSE06 was made self-consistent on a thin k-mesh, which can widen a narrow gap by about 0.05 eV.", "Within 0.3 eV of their top, the valence bands have maxima at Γ (one valley).", "The sums count the calculated bands' states within 1.2 eV of the band edges, with BoltzTraP2's limit on the Fermi function's argument (fd._FD_XMAX) set to 60. For the second set, our script finds the mean squared velocity at each energy in bins of 0.005 meV, on up to eight randomly shifted k-meshes.", "BoltzTraP2 interpolated the bands from 490 k-points that symmetry leaves distinct, and misses further points near the edges by about 1 meV. The crystal's lattice planes lie up to 10.2 Å apart, so each k-point near a band edge was put on a line of 12 across the zone, at right angles to those planes. As a check, the sums were repeated with lines of half as many, and with a Fourier series that is smoother from one line to the next, each time with other random shifts. That changes the given tables of Seebeck coefficients and conductivities by 2% or less, with a coefficient's size taken as at least 86 μV/K and at most 500. Any that it changes by over 5%, or doesn't give, is null, as is an axis's coefficient wherever its conductivity is. So is any mass or power factor that rests on one, or itself changes by over 10%, or whose best doping isn't settled.", "The undoped crystal's own electrons and holes change the coefficient by 10 μV/K or more up to 10¹⁸ per cm³ at 600 K and up to 10¹⁹ at 900 K, and the second set's often at heavier doping and lower temperature too. Those values hang on the gap, and on giving electrons and holes the same relaxation time.", "The highest power factor is sought among the dopings of 10¹⁷ to 10²¹ per cm³ that give the coefficient the carriers' own sign, and leave the Fermi level within 0.5 eV of the gap. At 600 K its coefficient is under 100 μV/K in size, so the carriers' own conduction of heat would leave a poor thermoelectric."]}, "run_times": {"this_property": ["r²SCAN single point, 2 runs (12 atoms): 12 s (36 k-points) and 27 s (135 k-points) on 4 vCPUs (AMD EPYC).", "r²SCAN single point with band energies, 2 runs (12 atoms, 80 k-points): 10 s (bands at 45 k-points) and 23 s (bands at 131 k-points) on 16 vCPUs (AMD EPYC).", "r²SCAN single point with band energies, 3 runs (12 atoms, 80 k-points, bands at 10 k-points): 18 to 29 s each on 4 vCPUs (AMD EPYC), summing to 76 s.", "r²SCAN+SOC single point with band energies, 7 runs (12 atoms, 60 k-points): from 24 s (bands at 6 k-points) to 84 s (bands at 51 k-points) on 16 vCPUs, summing to 5.7 min.", "Gaussian-process model of a hybrid's correction to the bands, 3 runs: 1 to 2 s each on 4 vCPUs (AMD EPYC), summing to 4 s.", "HSE06+SOC single point with band energies, 4 runs (12 atoms, 15 k-points, light settings): from 60 s (bands at 6 k-points) to 2.6 min (bands at 9 k-points) on 32 vCPUs, summing to 7.0 min.", "r²SCAN+SOC single point with band energies, 3 runs (12 atoms, 60 k-points, bands at 76 k-points): 45 s to 2.4 min each on 16 vCPUs (Intel Xeon), summing to 4.6 min.", "BoltzTraP2, band interpolation and Boltzmann transport, 3 runs (12 atoms, 10 bands): from 13 s (366 irreducible k-points) to 18 s (490 irreducible k-points) on 4 vCPUs, summing to 44 s.", "BoltzTraP2, band interpolation and search for valleys (12 atoms, 10 bands, 268 irreducible k-points): 5 s on 4 vCPUs (Intel Xeon).", "Together these used 6.8 vCPU-hours."]}}